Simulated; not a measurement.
{"material": "amorphous Si₂₈Ga₁₀Se₆₂", "nominal_atomic_percent": {"Ga": 10.0, "Se": 62.0, "Si": 28.0}, "how_its_cells_were_made": "A learned potential (a NEP) cooled 6 melts of about 100 atoms (starting temperature 1200 K) at 0.7 K/ps, under 0.3 GPa, and another, PET-MAD, annealed them. VASP, in r²SCAN+rVV10 without spin, then relaxed each glass's atoms and volume at 0 K. The melts were cooled under a load, which was chosen to bring six trial glasses near their measured densities. So fast a quench leaves more disorder than a real glass has, and the composition may really crystallise or unmix.", "cell": "Number 1 of 6. One cell's values scatter about the glass's.", "atoms_in_the_cell": {"Ga": 10, "Se": 62, "Si": 28}, "structure": {"method": "A learned potential's quench, last relaxed in r²SCAN+rVV10 by our DFT code.", "cubic_cell_side_angstrom": 14.3, "positions_angstrom": {"Ga": [[4.81, 4.2, 1.75], [2.65, 10.76, 8.86], [14.08, 11.43, 5.41], [0.21, 12.55, 9.48], [13.34, 8.74, 8.33], [4.26, 1.72, 14.06], [6.24, 6.78, 6.33], [5.39, 8.96, 7.26], [1.65, 11.66, 12.43], [13.23, 7.18, 0.75]], "Se": [[12.16, 5.7, 4.96], [11.79, 8.46, 2.09], [7.99, 13.25, 1.99], [5.98, 5.86, 8.71], [4.52, 11.6, 12.67], [11.03, 4.32, 8.59], [13.27, 12.76, 7.42], [3.04, 3.66, 0.28], [8.15, 13.12, 12.49], [9.65, 4.1, 12.2], [8.57, 6.28, 6.36], [6.34, 3.62, 11.49], [2.5, 13.03, 9.59], [12.77, 5.57, 13.23], [7.7, 13.62, 6.47], [7.51, 8.57, 3.71], [13.74, 6.75, 9.76], [3.44, 7.81, 12.97], [7.49, 10.04, 7.24], [10.73, 0.72, 7.03], [12.82, 3.61, 2.13], [10.32, 1.18, 0.1], [12.93, 13.22, 11.3], [13.92, 8.95, 13.25], [1.51, 12.25, 4.04], [10.36, 2.32, 4.16], [2.29, 10.24, 0.94], [3.88, 7.77, 3.63], [9.57, 7.57, 13.68], [1.39, 13.64, 14.09], [4.11, 3.95, 4.03], [6.31, 1.24, 4.08], [10.4, 1.22, 10.59], [9.58, 7.32, 9.87], [11.16, 9.35, 7.69], [0.42, 10.14, 9.75], [3.16, 10.1, 6.57], [5.24, 11.79, 4.02], [6.57, 2.44, 0.7], [6.0, 9.65, 0.98], [6.19, 6.04, 1.04], [7.79, 2.36, 8.22], [2.86, 4.81, 10.47], [2.8, 5.9, 6.78], [3.89, 13.91, 6.47], [3.73, 1.13, 11.77], [11.92, 11.3, 4.41], [14.02, 1.84, 5.37], [10.97, 10.35, 11.65], [13.95, 1.81, 8.92], [14.25, 8.97, 5.97], [11.05, 12.04, 0.51], [4.32, 2.54, 8.34], [5.8, 12.72, 9.55], [13.13, 14.22, 2.6], [7.44, 9.66, 11.25], [1.12, 6.63, 1.45], [4.31, 14.04, 1.16], [9.1, 5.26, 2.64], [4.32, 9.18, 9.71], [13.7, 2.19, 12.42], [9.48, 12.32, 9.2]], "Si": [[12.87, 7.36, 11.76], [12.5, 1.86, 3.57], [12.64, 1.18, 10.68], [11.23, 7.62, 4.15], [10.06, 2.28, 8.58], [4.15, 9.72, 14.01], [1.64, 8.25, 14.3], [11.05, 4.36, 3.43], [12.98, 0.8, 7.11], [7.49, 12.07, 8.13], [6.28, 0.51, 1.91], [11.96, 9.33, 5.57], [4.43, 5.94, 5.02], [5.8, 13.66, 5.24], [9.29, 13.42, 0.14], [3.9, 4.79, 8.45], [5.56, 10.81, 10.76], [4.3, 2.97, 10.63], [13.8, 0.05, 13.28], [12.06, 14.1, 0.56], [10.42, 5.38, 13.97], [10.6, 8.09, 11.78], [3.37, 12.04, 5.3], [7.4, 4.19, 9.56], [8.96, 11.38, 11.21], [5.8, 7.79, 2.36], [9.0, 6.92, 4.24], [9.51, 5.07, 10.17]]}}, "density": {"method": "The volume that VASP's r²SCAN+rVV10 gave after the learned potential's quench.", "known_error": "It was about 4% under the measured density in 32 chalcogenide glasses and films.", "g_per_cm3": 3.62}, "thermal_conductivity": {"method": "Calculated by the harmonic theory of Allen and Feldman, in r²SCAN+rVV10 without spin, by our plane-wave PAW DFT code. That relaxed the cell's atoms again at its volume, to 0.003 eV/Å, and found its force constants by perturbation theory, at 420 eV and Γ. They were interpolated to 4×4×4 wavevectors, with the long-ranged forces of the Born charges. A mode's diffusivity sums its couplings to the others by the heat flux, and we gave that sum's delta function a Gaussian's standard deviation of 0.51 meV, which is four spacings of the lower half of the modes. The modes have Bose–Einstein statistics, and the structure is frozen at every temperature. Anharmonicity, the long free paths of sound waves, any electrons' heat and a film's interfaces are left out.", "known_error": "It usually reads low, and it failed its check on changes. For about 35 chalcogenide glasses and films at room temperature, it gave a median of about 0.75 of the measured value, and 0.6 to 1.15 for eight in ten. Most bulk selenides read about 0.7, as did Ge₂Sb₂Te₅, the best-measured film, while one laboratory's films and two Te-rich glasses mostly read high. It followed the changes among bulk Ge–Ga–Se glasses, but among like tellurides it did worse than assuming none. Other temperatures are unchecked, and many such glasses soften or crystallise below 600 K.", "at_300_k_w_per_m_k": 0.173, "along_x_y_and_z_at_300_k_w_per_m_k": [0.16, 0.146, 0.214], "by_temperature_w_per_m_k": {"100 K": 0.144, "150 K": 0.158, "200 K": 0.165, "250 K": 0.17, "300 K": 0.173, "400 K": 0.176, "500 K": 0.178, "600 K": 0.179}}, "dielectric_response": {"method": "Perturbation theory in r²SCAN+rVV10 by our DFT code, on one shifted k-point, with the ions' part from the harmonic modes at Γ. One soft mode can dominate that part in a cell.", "known_error": "These weren't checked against measurements, and defect levels in a quenched cell's gap can inflate them. In 99 chalcogenide cells the electronic constant was a median 6% above that of a method in VASP, and the static one 9%.", "electronic_dielectric_constant": 5.44, "static_dielectric_constant": 7.73, "mean_born_charges_e": {"Ga": 2.14, "Se": -1.31, "Si": 2.14}}, "run_times": ["r²SCAN+rVV10 relaxation, perturbation theory with a field and Allen–Feldman sums in our DFT code (100 atoms): 2,908 s on 16 vCPUs (AMD EPYC)."]}